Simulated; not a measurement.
{"formula": "V3O7", "space_group": "C2/c", "property": "Bader charges", "method": {"name": "r²SCAN+U (U = 1 eV on V), with Bader's analysis of the density", "program": "our DFT code", "known_error": "In our tests on over 100 crystals, our DFT code's and VASP's mean charges of an element differed by 0.01 e in the median, and by about 0.3 e at most, in perchlorates, where our DFT code's match a calculation with all the electrons."}, "notes": ["Sites are numbered by element in the order of the structure's list, and are given only where an element's atoms differ by 0.05 e or more.", "A Bader charge is not an oxidation state: in a salt it's usually smaller, and in an alloy it also counts how the atoms share the space.", "Our own script averages the atoms' charges, and gives any maximum of the density on a bond between two like atoms of a non-metal or metalloid to those atoms.", "The remaining notes are on the crystal's structure and ground state.", "r²SCAN+U can choose the wrong magnetic order, or give one to a crystal that really has none.", "A U can give moments to a compound with one d electron that really has none, as it does the metal SrVO₃, and VO₂, whose ions really pair."], "caution": "The crystal's structure or ground state is in some doubt; see the notes after the results.", "structure": {"cell": {"a": 22.075, "b": 3.654, "c": 18.294, "beta": 95.71}, "sites": [["V", "4e", 0, 0.1915, 0.25], ["V", "8f", 0.0315, 0.2514, 0.4445], ["V", "8f", 0.1614, 0.2544, 0.2542], ["V", "8f", 0.1702, 0.2454, 0.6241], ["V", "8f", 0.195, 0.186, 0.4404], ["O", "4e", 0, 0.7455, 0.25], ["O", "8f", 0.0026, 0.2481, 0.1405], ["O", "8f", 0.0238, 0.2501, 0.9744], ["O", "8f", 0.0891, 0.251, 0.2668], ["O", "8f", 0.1019, 0.2442, 0.5906], ["O", "8f", 0.1058, 0.2461, 0.4362], ["O", "8f", 0.1722, 0.2467, 0.7311], ["O", "8f", 0.183, 0.2536, 0.1529], ["O", "8f", 0.1929, 0.2603, 0.9396], ["O", "8f", 0.204, 0.2517, 0.3349], ["O", "8f", 0.2137, 0.2528, 0.5483]], "relaxed_in": "r²SCAN+U (U = 1 eV on V)", "starting_structure": "a calculated one from the Materials Project"}, "values": {"mean_charges_e": {"V": 2.3, "O": -0.98}, "charges_of_unlike_sites_e": {"V1": 2.25, "V2": 2.34, "V3": 2.34, "V4": 2.31, "V5": 2.23, "O1": -0.9, "O2": -0.93, "O3": -1.11, "O4": -0.92, "O5": -0.72, "O6": -0.95, "O7": -1.13, "O8": -1.13, "O9": -0.92, "O10": -0.98, "O11": -1.09}, "mean_basin_volumes_Å3": {"V": 7.0, "O": 14.4}}, "ground_state": {"method": "r²SCAN+U", "program": "our DFT code", "energy_above_hull_meV_per_atom": 0, "magnetic_order": "ferromagnetic", "kind_of_order_is_decided_in_this_method": false}, "notes_on_the_results": {"notes": ["The remaining notes are on the crystal's structure and ground state.", "The magnetic order is undecided, since the lowest states are too close to rank with confidence.", "The gap depends on the order: in r²SCAN+U and on the same k-points, another state, with opposed spins and no net moment, has a gap that is 0.07 eV wider."]}, "run_times": {"this_property": ["Our DFT code, r²SCAN+U single point with Bader charges (60 atoms, 80 k-points, spin-polarised): 2.8 min on 16 vCPUs (AMD EPYC)."]}}